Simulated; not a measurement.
{"formula": "La2Ir4CuGa3", "space_group": "P-4m2", "property": "optical response and colour of a metal", "method": {"name": "r²SCAN", "program": "dft", "known_error": "In our tests on 21 metals, its reflectance near 633 nm missed the measured one by 4 percentage points in the median, but by 19 to 28 in copper, TiN and AuAl₂, and in an earlier test by 38 in VN."}, "notes": ["The spectrum is that of independent particles, without local fields or spin–orbit coupling. The free electrons' damping isn't calculated, but taken as 0.1 eV. The transitions between bands are smeared by 0.1 eV, and their lifetimes, which would smooth peaks and dips, are left out.", "A reflectance is a flat surface's at normal incidence, and the colour is that of its mirror reflection in daylight. They and ε are means over polarisations. The film is free-standing and has that mean ε, and the sunlight is AM1.5G. The sphere is far smaller than the wavelength, and a value for a range is a mean over photon energy.", "r²SCAN misplaces the f levels of La, so the transitions from or to them are unreliable.", "The lowest plasmon is taken as the first energy at which ε₁ rises through zero with an ε₂ under 2, or under 5 if that zero is sharp. The strongest peak of energy loss can lie far higher. Over 8 eV ε₁ often grazes zero, so the plasmon can be many eV wide, and another zero could have counted. Its energy hasn't been tested against measurement."], "structure": {"cell": {"a": 4.24, "c": 10.34}, "sites": [["La", "2g", 0, 0.5, 0.2484], ["Ir", "1a", 0, 0, 0], ["Ir", "1b", 0.5, 0.5, 0], ["Ir", "2g", 0, 0.5, 0.6346], ["Cu", "1c", 0.5, 0.5, 0.5], ["Ga", "1d", 0, 0, 0.5], ["Ga", "2g", 0, 0.5, 0.8749]], "relaxed_in": "r²SCAN", "starting_structure": "a calculated one from the Alexandria database"}, "values": {"unscreened_plasma_energy_of_free_electrons_eV": 3.24, "least_unscreened_plasma_energy_over_polarisations_eV": 2.12, "polarisation_of_plasmon_and_onset": "across c", "lowest_plasmon_eV": 14.07, "interband_onset_eV": null, "reflectance_percent": {"450 nm": 55, "550 nm": 56, "633 nm": 55, "650 nm": 55}, "permittivity_at_633_nm": {"ε1": 4.0, "ε2": 25}, "interband_ε2": {"0.5 eV": 54, "0.75 eV": 35, "1 eV": 28, "1.25 eV": 28, "1.5 eV": 26, "2 eV": 25, "3 eV": 14, "5 eV": 6.8}, "colour_CIELAB": {"L*": 80, "a*": -1, "b*": 1, "C*": 2}, "sunlight_absorbed_by_an_opaque_piece_percent": 43, "daylight_through_a_10_nm_film_percent": 19, "width_of_hyperbolic_range_eV": 0.0, "absorption_of_a_small_sphere_in_water_um2_per_um3": {"400 to 700 nm": 14, "700 to 1350 nm": 4.7}, "mean_interband_ε2_from_800_to_2500_nm": 32}, "ground_state": {"method": "r²SCAN", "program": "dft", "energy_above_hull_meV_per_atom": 43, "magnetic_order": "none"}, "notes_on_the_results": {"notes": ["The free electrons' plasma energy is 3.24 eV (3.7 across c and 2.1 along c). The plasmon is given for light polarised across c, where the crystal conducts best. That polarisation's ε₁ first rises through zero at 0.92 eV, but with an ε₂ of 26 that is too damped to count as a plasmon. The lowest zero that is sharp, or has little loss, is the plasmon at 14.07 eV.", "For light polarised across c, the ε₂ of the transitions between bands is already over 1 at 0.3 eV, the lowest energy that is looked at, so no onset is given. A clear window, in which it stays under 1 just above the plasmon, is looked for only where the plasmon lies under 5 eV.", "At 633 nm, depending on the polarisation, it reflects 56% across c and 52% along c, a contrast of 4 points.", "The absorption of a small sphere of it in water has no strong, clear peak between 0.5 and 5 eV, but rises to 72 μm² per μm³ by 5 eV. The sphere's plasmon needs ε₁ near −3.5 and a small ε₂.", "From 6.91 eV to 7.68 eV, ε₁ is negative for one polarisation and positive for another, and that is the widest of several such stretches. But to count as hyperbolic it has to be larger in size than ε₂ in both, and no such range is 0.05 eV wide. Within that stretch it comes nearest at 7.28 eV, where ε is 0.44 + 4.8i across c and −0.66 + 4.0i along c."]}, "run_times": {"this_property": ["r²SCAN single point with independent-particle optics (10 atoms, 300 k-points, 75-point k-mesh for the optics, 177 bands, k·p interpolation between the k-points): 1.7 min on 4 vCPUs (AMD EPYC)."]}}